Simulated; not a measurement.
{"formula": "Na5LaW4O16", "space_group": "I4_1/a", "property": "relaxed structure and formation energy", "method": {"name": "r²SCAN", "program": "dft", "known_error": "On oxides and halides in our tests, it missed measured formation enthalpies by 0.07 eV per atom and volumes by 1% on average. Its competing phases and elements may have used any of our builds. Put on one zero, their energies agreed within 0.13 meV per atom in nine of ten, but about one magnetic run in fifty ended in another state."}, "notes": ["A learned potential took the relaxation's first steps, and DFT finished it. No distortion of lower symmetry was looked for, except any that an order of spins or orbitals brings, so the crystal may be unstable against one.", "The values with spin–orbit coupling rest on a further run, with no atom moved. All the others leave it out.", "The hull is built from a list of measured and predicted phases of these elements, in the same method. Most of those were relaxed by a learned potential and then loosely by DFT, which in a few left the potential's cell as it was.", "In our tests the cohesive energies of 22 transition metals missed by 0.4 eV per atom on average, and a compound carries its elements' errors in proportion.", "A label such as Na1 counts that element's sites, in the structure's order.", "The formation energy is relative to bcc Na, double hcp La, bcc W and O₂ molecules.", "Our list of phases has no other structure of this formula, so none was compared.", "In a wide-gap oxide of Ti, V, Nb, Ta, Mo or W, the gap in r²SCAN is typically 0 to 15% below the measured edge of absorption, by our tests."], "values": {"formation_energy_eV_per_atom": -2.521, "energy_above_hull_meV_per_atom": 8, "cohesive_energy_eV_per_atom": 5.85, "band_gap_eV": 5.24, "gap_is_direct": true, "least_direct_gap_eV": 5.24, "density_g_per_cm3": 5.34, "volume_Å3_per_atom": 14.91, "magnetic_order": "none", "formation_energy_with_spin_orbit_eV_per_atom": -2.513, "band_gap_with_spin_orbit_eV": 5.2, "least_direct_gap_with_spin_orbit_eV": 5.2, "dimensions_of_bonding": 3, "is_polar": false, "nearest_neighbours_Å": {"W–O": 1.76, "Na–O": 2.28, "La–O": 2.49}, "neighbours": {"Na1": "4 O at 2.44 Å [NaO₄ tetrahedron, angles 92 to 119°]", "Na2": "6 O at 2.28 to 2.62 Å", "La": "8 O (4 at 2.49 and 4 at 2.50 Å) [LaO₈ triangular dodecahedron]", "W": "4 O at 1.76 to 1.81 Å [WO₄ tetrahedron, angles 106 to 113°]", "O1": "1 W at 1.78 Å and 3 Na (1 at 2.41, 1 at 2.44 and 1 at 2.62 Å)", "O2 and O3": "1 W at 1.79 to 1.81 Å, 1 Na at 2.35 to 2.41 Å and 1 La at 2.49 to 2.50 Å", "O4": "1 W at 1.76 Å and 2 Na at 2.28 and 2.45 Å"}, "shortest_distances_of_other_pairs_Å": {"Na–W": 3.52, "Na–Na": 3.62, "Na–La": 3.72, "La–W": 3.89, "W–W": 3.97}, "lowest_mixture_of_other_formulas": [{"formula": "Na2WO4", "space_group": "Fd-3m", "share_of_atoms": 0.538, "formation_energy_eV_per_atom": -2.339, "structure_is_from": "the Materials Project"}, {"formula": "NaLaW2O8", "space_group": "I-4", "share_of_atoms": 0.462, "formation_energy_eV_per_atom": -2.75, "structure_is_from": "the Materials Project"}], "energy_above_that_mixture_meV_per_atom": 8}, "measured": ["Measured: volume 15.02 Å³/atom (300 K, diffraction)."], "structure": {"origin_choice": 2, "cell": {"a": 11.637, "c": 11.447}, "sites": [["Na", "4a", 0, 0.25, 0.125], ["Na", "16f", 0.1226, 0.0449, 0.8404], ["La", "4b", 0, 0.25, 0.625], ["W", "16f", 0.0973, 0.0691, 0.3572], ["O", "16f", 0.0268, 0.3989, 0.2727], ["O", "16f", 0.0607, 0.3677, 0.7972], ["O", "16f", 0.086, 0.4358, 0.5624], ["O", "16f", 0.183, 0.4663, 0.9877]], "relaxed_in": "r²SCAN", "before_relaxation": {"source": "a calculated one from the Materials Project", "space_group": "I4_1/a", "origin_choice": 2, "cell": {"a": 11.857, "c": 11.629}, "sites": [["Na", "4a", 0, 0.25, 0.125], ["Na", "16f", 0.1211, 0.0462, 0.8423], ["La", "4b", 0, 0.25, 0.625], ["W", "16f", 0.098, 0.0678, 0.3573], ["O", "16f", 0.0239, 0.3998, 0.2688], ["O", "16f", 0.0617, 0.3653, 0.7958], ["O", "16f", 0.0852, 0.4335, 0.5631], ["O", "16f", 0.1827, 0.47, 0.9848]]}}, "notes_on_the_results": {"notes": ["Through its 4 O, Na1 shares corners with 8 Na (Na–O–Na 101 to 116°) and 4 W. Through its 6 O, Na2 shares edges with 2 Na and 1 La, and corners with 2 Na (Na–O–Na 101 to 116°) and 6 W. Through its 8 O, La shares edges with 4 Na, and corners with 8 W. Through its 4 O, W shares corners with 7 Na and 2 La.", "The relaxed crystal is itself among the listed phases, one from the Materials Project, and the Materials Project or the COD lists a sample in its space group.", "No moments survive from a start with parallel spins.", "The band gap is direct, at Γ."]}, "run_times": {"relaxation_and_ground_state": ["The learned potential PET-MAD, first guess at the structure, which DFT may not use (52 atoms): 11 s on 4 vCPUs (Intel Xeon).", "r²SCAN single point, 2 runs (52 atoms): 13 s (16 k-points, spin-polarised) and 16 s (4×4×4 k-mesh) on 16 vCPUs (AMD EPYC).", "r²SCAN single point (52 atoms, 2×2×2 k-mesh): 12 s on 4 vCPUs (AMD EPYC).", "r²SCAN relaxation (52 atoms, 16 k-points, 5 steps): 13 s on 16 vCPUs (AMD EPYC).", "r²SCAN single point with band energies, 2 runs (52 atoms, 16 k-points): 8 s (bands at 3 k-points) and 15 s (bands at 14 k-points) on 16 vCPUs (AMD EPYC).", "r²SCAN+SOC single point with band energies (52 atoms, 2×2×2 k-mesh, bands at 7 k-points): 24 s on 16 vCPUs (AMD EPYC).", "Together these used 25 vCPU-minutes."]}}